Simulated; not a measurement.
{"formula": "Pb3Bi2S6", "space_group": "Cmcm", "property": "the elastic constants, and the bulk, shear and Young's moduli, in a hybrid", "method": {"name": "small strains in a hybrid, starting from the crystal as relaxed in PBE0", "program": "dft", "run_in": "PBE0", "as_run": ["The DFT code strained the relaxed crystal in PBE0. Its stresses are corrected for a coarse k-mesh by runs of r²SCAN."], "in_general": "The crystal is strained slightly along each independent direction, in the hybrid that relaxed it and its own magnetic order. Each cell's atoms are relaxed on a coarse k-mesh, and r²SCAN's change of stress on a fine one corrects for that, except in a magnetic or correlated insulator, or where a strain nearly closes r²SCAN's gap. The moduli are Hill's means at 0 K. The DFT code relaxes the crystal and each strained cell's atoms, and gives the stresses. Our own scripts combine them and fit the constants.", "caveats": ["The real crystal has Pb and Bi mixed almost equally on two sites. This is an ordered model of it, with Bi on the one that it seems to prefer."]}, "notes": ["The DFT code strained the relaxed crystal in PBE0. Its stresses are corrected for a coarse k-mesh by runs of r²SCAN."], "caution": "Some of these results are doubtful; see the notes after them.", "structure": {"cell": {"a": 4.103, "b": 13.52, "c": 20.777}, "sites": [["Pb", "4c", 0, 0.1896, 0.25], ["Bi", "8f", 0, 0.0852, 0.6325], ["Pb", "8f", 0, 0.3585, 0.5487], ["S", "4a", 0, 0, 0], ["S", "4c", 0, 0.8322, 0.25], ["S", "8f", 0, 0.2719, 0.107], ["S", "8f", 0, 0.455, 0.6634]], "relaxed_in": "PBE0", "starting_structure": "a guess, made by exchanging Pb and Bi on two sites of an entry of the Crystallography Open Database"}, "values": {"bulk_modulus_in_GPa": null, "shear_modulus_in_GPa": null, "Young's_modulus_in_GPa": null}, "notes_on_the_results": {"notes": ["Stiffness: a strain of about 1% moves atoms by up to 0.47 Å, too far for the stresses to be taken as linear in it, so there are no reliable elastic constants. The crystal is very soft along that motion, or unstable. Atoms of the site Pb1 move furthest, one of them roughly along [210], under the strain ε₃ = +1%, ε₆ = −1.5% (x along a and y in the plane of a and b).", "A linear fit to the stresses all the same gives, in GPa, C₁₁ = 90.7, C₁₂ = 40.1, C₁₃ = 24.0, C₂₂ = 73.4, C₂₃ = 26.0, C₃₃ = 72.8, C₄₄ = −15.4, C₅₅ = 10.6, C₆₆ = 24.7 (atoms relaxed under strains of about 1%, x along a and y in the plane of a and b). By those the crystal would be mechanically unstable. These numbers may be far off, and don't count as results."]}, "run_times": {"this_calculation": ["r²SCAN relaxation in a fixed cell for the elastic constants, 7 runs (22 atoms, 90 k-points): from 42 s (6 steps) to 3.4 min (8 steps) on 16 vCPUs, summing to 10 min.", "PBE0 relaxation in a fixed cell for the elastic constants, 6 runs (22 atoms, 12 k-points): from 73 s (8 steps) to 3.5 min (9 steps) on 16 vCPUs, summing to 13 min.", "r²SCAN single point for the elastic constants, 6 runs (22 atoms, 12 k-points): 8 to 10 s each on 4 vCPUs (AMD EPYC), summing to 51 s.", "r²SCAN single point for the elastic constants, 6 runs (22 atoms, 90 k-points): 12 to 23 s each on 16 vCPUs, summing to 1.8 min.", "Together these used 6.6 vCPU-hours."]}}